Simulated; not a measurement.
{"formula": "Cs5HBr4", "space_group": "I4/mmm", "property": "effective masses", "method": {"name": "r²SCAN+rVV10 without spin–orbit coupling or phonons, as the bare bands' conductivity masses, averaged over each edge's carriers at 300 K", "program": "The DFT code and BoltzTraP2 26.3.1", "known_error": "In our tests against HSE06 with spin–orbit coupling, r²SCAN's mean masses were 8% off for the electrons of 12 semiconductors and 13% off for the holes of nine, which were mostly too light."}, "notes": ["A carrier's mass is the harmonic mean over directions.", "The distance to the next band is the least at one k-point, among the states within 0.1 eV of the edge.", "Values are capped at 50 mₑ. A heavier mass is only rough, and the interpolation's noise can make it far too light.", "Coordinates of k are in the reciprocal axes of the conventional cell.", "The remaining notes are on the crystal's structure and ground state.", "The gap in r²SCAN+rVV10 is typically 20 to 30% too narrow, by our tests."], "structure": {"cell": {"a": 5.053, "c": 35.345}, "sites": [["Cs", "2a", 0, 0, 0], ["Cs", "4e", 0, 0, 0.2003], ["Cs", "4e", 0, 0, 0.4065], ["H", "2b", 0, 0, 0.5], ["Br", "4e", 0, 0, 0.0992], ["Br", "4e", 0, 0, 0.303]], "relaxed_in": "r²SCAN+rVV10", "starting_structure": "a calculated one from the Alexandria database"}, "values": {"electron_mass_mₑ": 0.59, "electron_masses_by_direction_mₑ": {"in the ab plane": 0.41, "along c": 3.7}, "electron_density_of_states_mass_mₑ": 0.68, "effective_density_of_conduction_states_at_300_K_per_cm3": 1.4e+19, "conduction_bottom_at": "zone-boundary point k = (0, 0, 1)", "distance_to_the_next_conduction_band_eV": 0.2, "hole_mass_mₑ": 2.3, "hole_masses_by_direction_mₑ": {"in the ab plane": 1.6, "along c": "over 50"}, "hole_density_of_states_mass_mₑ": 3.9, "effective_density_of_valence_states_at_300_K_per_cm3": 1.9e+20, "valence_top_at": "zone-boundary point k = (0.5, 0, 0.5)", "distance_to_the_next_valence_band_eV": 1.93}, "ground_state": {"method": "r²SCAN+rVV10", "program": "dft", "energy_above_hull_meV_per_atom": 57, "magnetic_order": "none"}, "notes_on_the_results": {"notes": ["Holes, whose edge lies at the zone-boundary point k = (0.5, 0, 0.5): 1.56 mₑ in the ab plane and 7200 along c, with a harmonic mean of 2.34. Their density-of-states mass, with all bands and valleys, is 3.88 mₑ. At the edge's own wavevector, the next band lies 2.08 eV lower. Among the states within 0.1 eV of the edge, that vertical distance falls to about 1.93 eV."]}, "run_times": {"this_property": ["r²SCAN+rVV10 single point with band energies, 2 runs (10 atoms, 25 k-points): 4 s (bands at 1 k-point) and 14 s (bands at 21 k-points) on 4 vCPUs.", "r²SCAN+rVV10 single point with band energies, 5 runs (10 atoms, 25 k-points): from 12 s (bands at 34 k-points) to 36 s (bands at 320 k-points) on 16 vCPUs, summing to 90 s.", "BoltzTraP2, band interpolation and Boltzmann transport (10 atoms, 5 bands, 247 irreducible k-points): 4 s on 4 vCPUs (AMD EPYC).", "Together these used 25 vCPU-minutes."]}}